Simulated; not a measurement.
{"material": "amorphous SiO₂/largely crystalline HfO₂ with an oxide layer of 75% Po and 25% Ra", "family": "dipole layers between amorphous silica and largely crystalline hafnia", "design": {"dopant": "Ra", "codopant": "Po", "share": 75}, "added_cations_1e14_per_cm2": {"Po": 5.44, "Ra": 1.81}, "method": "Learned potentials made this structure. NEP89 quenched the two films, and PET-MAD relaxed them, and then, with every mass set to 25 u, melted the middle of the stack at 5000 K, held it at 3200 K for 4.5 ps, cooled it to 1400 K in 9 ps and then to 100 K, and relaxed it. r²SCAN at 500 eV (PAW, Γ point, dipole correction) then relaxed it for up to 12 steps, towards 0.12 eV/Å. Atoms tagged 0 stayed where the potentials put them, and those tagged 2 moved as one body. The undoped stacks' and crystalline oxides' values were calculated beforehand in the DFT code, with the same PAW files. A threshold shift is the vacuum step of a blank, which is the same stack with a layer of HfO₂, less this stack's.", "check_against_measurements": "This method missed its check: for six elements, differences between mean shifts were 0.32 V off, where 0.25 was allowed and predicting no change gives 0.44. That supports a large change's direction, and not its size. The other quantities are unchecked. No measured shift was compared for Po. No measured shift was compared for Ra.", "limits": "There is no silicon channel, gate metal or fixed charge, and the layer was put at the interface by hand. The potentials have no explicit long-range electrostatics. PET-MAD's energies favour large dipoles more than r²SCAN's do, so it probably exaggerates differences between layers. The slab's free faces can set its gap. The melt's height is fixed by an assumed volume for each oxide, which the added thickness mostly repeats.", "note": "This is one small glass. Its step scatters from glass to glass by 0.6 to 1.2 V, depending on the layer, so only the mean of many is a prediction. A state's shares are as the DFT code divides it among the atoms, and another division would give other shares.", "zero_of_the_shifts": "The blank only adds HfO₂ to HfO₂, which should shift nothing, yet its vacuum step lies 0.26 ± 0.05 V from that of the stack with no layer, for an unknown cause. So the zero of these shifts is unsure by about that much, and those from the blank were mostly more negative than the measured ones.", "threshold_shift_of_all_cells_V": {"mean": -1.266, "standard_error": 0.074, "cells": 126, "mean_from_the_stack_with_no_layer": -0.997}, "r2SCAN": {"vacuum_step_hafnia_less_silica_eV": 0.118, "slab_gap_eV": 2.447, "highest_filled_state_shares": {"Si": 0.0, "O": 0.86, "Hf": 0.04, "Po": 0.1, "Ra": 0.01}, "lowest_empty_state_shares": {"Si": 0.05, "O": 0.48, "Hf": 0.0, "Po": 0.47, "Ra": 0.0}, "threshold_shift_V": -2.423, "largest_force_left_eV_per_angstrom": 0.225, "dopants": {"Po": {"effective_coordination_number": 4.36, "oxygen_bond_angstrom": 2.1, "share_of_its_oxygens_on_Si": 0.33, "share_of_its_oxygens_on_Hf": 0.63}, "Ra": {"effective_coordination_number": 6.28, "oxygen_bond_angstrom": 2.803, "share_of_its_oxygens_on_Si": 0.29, "share_of_its_oxygens_on_Hf": 0.79}}, "Si_O_Si_bridges": 42, "oxygens_on_one_Si": 13, "O_O_bonds": 0}, "structure_from_the_learned_potentials": {"cell_angstrom": [10.5, 10.5, 30.0], "elements": "Si O Si Si Si O O Si O O Si O O O O O Si O Si O O O O Si O Si Si O O O O Si O O O Si Si Si O O O Si Si Si Si O Si O O O O O O Si O O Si O O O O O O O O O Si O O Si O O Hf Hf O O O O Hf O Hf O O O O O O O Hf O O O O Hf Hf O O O Hf Hf O O Hf Hf O O O Hf O O O O O O O Hf Hf O Hf O O O O O O O O Hf O Hf O Hf Hf O O Hf O Hf O Hf O Hf Hf O O O Po O Po O Ra O O O Po O Po Po O Po O O O O O Ra", "tags": "0001010000011000011101010110001101000011101101101010110000110100111010112122212111221112112122221221222122112211222122111122111212112112212211111111111111111111111111", "positions_angstrom": [[4.517, 4.554, 6.379], [3.075, 4.313, 7.072], [4.161, 9.939, 6.396], [8.327, 8.191, 12.826], [8.043, 7.101, 6.462], [4.112, 0.896, 10.469], [4.951, 3.144, 5.722], [3.866, 0.668, 8.877], [1.1, 3.578, 8.739], [8.564, 9.489, 8.828], [5.426, 1.963, 6.739], [10.222, 0.178, 10.503], [0.387, 5.633, 17.128], [9.339, 2.092, 8.467], [1.422, 2.11, 6.632], [8.844, 5.83, 5.865], [1.598, 0.598, 7.212], [5.201, 8.038, 18.733], [3.324, 1.41, 11.824], [10.099, 2.947, 10.655], [9.036, 8.365, 6.524], [3.899, 5.035, 11.558], [6.899, 2.22, 7.305], [1.782, 5.506, 16.314], [2.257, 0.732, 8.691], [4.026, 6.41, 10.708], [9.52, 9.245, 10.176], [7.51, 6.721, 7.959], [4.508, 1.939, 8.093], [8.569, 0.456, 6.57], [2.527, 6.718, 10.144], [1.163, 7.089, 11.037], [5.689, 4.797, 7.486], [3.551, 0.234, 12.926], [2.621, 10.382, 6.177], [6.006, 6.187, 8.258], [9.541, 4.578, 6.581], [8.461, 1.982, 7.086], [6.775, 7.852, 13.047], [5.375, 6.074, 9.756], [0.148, 8.054, 10.129], [9.264, 9.726, 7.36], [4.568, 4.4, 12.928], [3.849, 10.054, 14.372], [1.624, 3.633, 7.186], [1.73, 1.584, 11.55], [0.129, 1.525, 11.319], [5.227, 0.574, 5.924], [8.437, 8.838, 11.323], [0.638, 4.596, 6.321], [0.375, 5.699, 11.475], [5.017, 7.252, 7.537], [4.597, 8.629, 14.124], [5.19, 7.559, 13.041], [9.304, 4.631, 8.214], [4.519, 5.859, 5.388], [5.155, 7.275, 5.911], [0.322, 10.137, 7.405], [8.879, 9.356, 13.824], [4.548, 7.692, 11.566], [6.736, 7.377, 5.527], [7.796, 1.913, 14.667], [4.384, 8.617, 5.49], [4.37, 9.854, 8.036], [1.661, 7.855, 12.361], [8.388, 5.085, 11.19], [9.529, 5.363, 12.378], [8.979, 3.137, 6.064], [7.069, 2.696, 20.908], [10.008, 3.449, 9.099], [4.915, 6.059, 13.56], [9.233, 6.871, 13.029], [3.603, 3.009, 23.092], [1.752, 6.851, 20.388], [8.846, 1.598, 22.607], [3.605, 1.637, 24.566], [1.856, 4.127, 22.79], [9.991, 3.108, 16.68], [0.104, 3.013, 23.087], [3.101, 5.349, 20.079], [7.172, 3.943, 19.101], [3.015, 5.274, 17.311], [5.351, 1.599, 22.606], [3.601, 6.897, 24.537], [8.904, 2.757, 19.017], [0.052, 7.902, 21.014], [5.118, 10.468, 18.318], [1.858, 9.384, 22.778], [5.904, 1.465, 16.911], [5.46, 4.985, 18.609], [7.103, 4.458, 24.61], [2.01, 8.022, 18.826], [3.6, 4.455, 24.612], [0.106, 8.267, 23.058], [5.351, 5.605, 24.176], [8.852, 4.124, 22.795], [3.384, 0.122, 20.754], [3.609, 9.693, 24.596], [8.856, 0.343, 24.184], [3.656, 3.938, 18.803], [5.351, 4.125, 22.8], [0.105, 4.458, 24.605], [7.106, 8.264, 23.062], [10.422, 4.054, 18.529], [0.102, 6.897, 24.53], [5.349, 6.852, 22.584], [3.774, 2.695, 20.664], [6.967, 9.204, 18.441], [5.36, 9.382, 22.781], [1.856, 6.857, 22.58], [1.7, 3.078, 18.841], [7.522, 1.951, 11.265], [7.1, 1.639, 24.567], [0.108, 9.695, 24.596], [0.105, 1.638, 24.557], [8.944, 6.744, 20.368], [3.607, 8.265, 23.06], [7.1, 6.898, 24.538], [8.628, 3.681, 15.437], [2.103, 6.753, 15.282], [0.067, 0.373, 20.034], [10.282, 8.213, 16.189], [8.847, 6.854, 22.581], [7.11, 9.694, 24.601], [7.006, 7.986, 20.821], [2.22, 0.379, 18.543], [8.613, 5.329, 18.399], [1.855, 5.605, 24.169], [7.265, 7.95, 16.834], [7.101, 3.011, 23.093], [0.154, 2.731, 21.011], [8.98, 1.444, 20.557], [8.853, 5.605, 24.171], [7.324, 5.379, 20.559], [3.597, 8.003, 20.911], [5.358, 0.343, 24.185], [1.859, 1.601, 22.605], [8.96, 6.903, 17.004], [8.856, 9.382, 22.779], [1.859, 0.343, 24.182], [7.677, 0.097, 19.819], [1.769, 1.466, 20.283], [3.423, 9.372, 19.151], [7.032, 3.209, 16.798], [9.467, 4.287, 13.554], [8.163, 5.588, 15.707], [0.975, 8.249, 14.427], [5.575, 2.496, 18.756], [6.878, 3.764, 10.845], [0.15, 5.56, 19.959], [5.472, 6.145, 16.212], [6.176, 4.037, 12.698], [1.664, 4.168, 15.36], [3.947, 2.704, 16.915], [2.973, 2.62, 15.17], [9.924, 1.358, 12.792], [7.986, 0.764, 13.072], [5.392, 6.652, 20.362], [7.386, 0.2, 17.111], [5.356, 1.209, 20.437], [4.692, 0.62, 15.282], [8.803, 8.022, 18.812], [2.391, 9.718, 15.087], [4.288, 4.032, 14.535], [3.909, 2.77, 12.476], [10.3, 0.122, 17.416]]}, "structure_after_r2SCAN": {"cell_angstrom": [10.5, 10.5, 30.0], "elements": "Si O Si Si Si O O Si O O Si O O O O O Si O Si O O O O Si O Si Si O O O O Si O O O Si Si Si O O O Si Si Si Si O Si O O O O O O Si O O Si O O O O O O O O O Si O O Si O O Hf Hf O O O O Hf O Hf O O O O O O O Hf O O O O Hf Hf O O O Hf Hf O O Hf Hf O O O Hf O O O O O O O Hf Hf O Hf O O O O O O O O Hf O Hf O Hf Hf O O Hf O Hf O Hf O Hf Hf O O O Po O Po O Ra O O O Po O Po Po O Po O O O O O Ra", "tags": "0001010000011000011101010110001101000011101101101010110000110100111010112122212111221112112122221221222122112211222122111122111212112112212211111111111111111111111111", "positions_angstrom": [[4.517, 4.554, 6.379], [3.075, 4.313, 7.072], [4.161, 9.939, 6.396], [8.218, 8.283, 12.776], [8.043, 7.101, 6.462], [4.111, 0.869, 10.46], [4.951, 3.144, 5.722], [3.866, 0.668, 8.877], [1.1, 3.578, 8.739], [8.564, 9.489, 8.828], [5.426, 1.963, 6.739], [10.247, 0.225, 10.459], [0.158, 5.854, 17.13], [9.339, 2.092, 8.467], [1.422, 2.11, 6.632], [8.844, 5.83, 5.865], [1.598, 0.598, 7.212], [4.873, 8.251, 18.594], [3.323, 1.48, 11.784], [10.073, 2.981, 10.655], [9.036, 8.365, 6.524], [3.833, 5.104, 11.505], [6.899, 2.22, 7.305], [1.511, 5.68, 16.277], [2.257, 0.732, 8.691], [3.95, 6.478, 10.662], [9.513, 9.302, 10.173], [7.51, 6.721, 7.959], [4.508, 1.939, 8.093], [8.569, 0.456, 6.57], [2.442, 6.765, 10.11], [1.082, 7.114, 11.028], [5.689, 4.797, 7.486], [3.437, 0.336, 12.922], [2.621, 10.382, 6.177], [6.006, 6.187, 8.258], [9.541, 4.578, 6.581], [8.461, 1.982, 7.086], [6.65, 8.016, 12.915], [5.33, 6.117, 9.738], [0.103, 8.091, 10.099], [9.264, 9.726, 7.36], [4.492, 4.493, 12.891], [3.75, 10.172, 14.372], [1.624, 3.633, 7.186], [1.734, 1.689, 11.485], [0.135, 1.566, 11.304], [5.227, 0.574, 5.924], [8.408, 8.965, 11.301], [0.638, 4.596, 6.321], [0.254, 5.736, 11.416], [5.017, 7.252, 7.537], [4.476, 8.732, 14.063], [5.078, 7.672, 12.975], [9.304, 4.631, 8.214], [4.519, 5.859, 5.388], [5.155, 7.275, 5.911], [0.322, 10.137, 7.405], [8.75, 9.432, 13.792], [4.434, 7.787, 11.492], [6.736, 7.377, 5.527], [7.904, 1.941, 14.654], [4.384, 8.617, 5.49], [4.37, 9.854, 8.036], [1.533, 7.854, 12.371], [8.264, 5.129, 11.104], [9.392, 5.433, 12.314], [8.979, 3.137, 6.064], [6.777, 3.006, 20.824], [10.008, 3.449, 9.099], [4.849, 6.165, 13.474], [9.095, 6.949, 12.932], [3.295, 3.338, 22.96], [1.448, 7.163, 20.267], [8.538, 1.928, 22.474], [3.297, 1.966, 24.434], [1.548, 4.456, 22.657], [9.737, 3.391, 16.689], [-0.204, 3.342, 22.955], [2.846, 5.681, 19.957], [6.876, 4.227, 19.082], [2.788, 5.442, 17.206], [5.044, 1.928, 22.474], [3.293, 7.226, 24.405], [8.548, 3.002, 18.914], [-0.248, 8.222, 20.881], [4.846, 10.729, 18.315], [1.55, 9.713, 22.646], [5.675, 1.648, 16.886], [5.174, 5.272, 18.587], [6.796, 4.787, 24.478], [1.706, 8.311, 18.675], [3.292, 4.784, 24.48], [-0.202, 8.596, 22.926], [5.044, 5.934, 24.043], [8.544, 4.453, 22.663], [3.139, 0.417, 20.657], [3.301, 10.022, 24.464], [8.548, 0.672, 24.051], [3.382, 4.18, 18.753], [5.043, 4.454, 22.668], [-0.202, 4.786, 24.472], [6.798, 8.593, 22.93], [10.133, 4.263, 18.582], [-0.205, 7.226, 24.398], [5.041, 7.181, 22.452], [3.453, 2.99, 20.566], [6.689, 9.366, 18.436], [5.053, 9.711, 22.648], [1.548, 7.186, 22.447], [1.45, 3.352, 18.739], [7.521, 2.076, 11.284], [6.793, 1.968, 24.435], [-0.2, 10.024, 24.464], [-0.203, 1.967, 24.425], [8.652, 7.053, 20.264], [3.3, 8.594, 22.927], [6.793, 7.226, 24.406], [8.391, 3.857, 15.418], [1.878, 6.897, 15.217], [-0.218, 0.66, 20.016], [10.058, 8.327, 16.009], [8.54, 7.183, 22.448], [6.802, 10.023, 24.469], [6.711, 8.29, 20.595], [1.951, 0.672, 18.468], [8.332, 5.607, 18.373], [1.547, 5.934, 24.036], [7.001, 8.141, 16.808], [6.793, 3.34, 22.961], [-0.164, 3.1, 20.811], [8.665, 1.706, 20.452], [8.545, 5.934, 24.038], [6.988, 5.691, 20.498], [3.269, 8.306, 20.783], [5.05, 0.672, 24.052], [1.551, 1.93, 22.472], [8.701, 7.093, 16.914], [8.548, 9.711, 22.646], [1.551, 0.672, 24.05], [7.29, 0.394, 19.816], [1.494, 1.751, 20.185], [3.136, 9.643, 19.059], [6.74, 3.39, 16.612], [9.292, 4.364, 13.48], [7.966, 5.789, 15.608], [0.846, 8.429, 14.408], [5.318, 2.76, 18.68], [6.751, 3.818, 10.897], [-0.141, 5.856, 19.912], [5.13, 6.428, 16.172], [6.126, 4.144, 12.746], [1.388, 4.341, 15.3], [3.67, 2.872, 16.848], [2.69, 2.836, 15.159], [9.939, 1.349, 12.769], [7.992, 0.857, 13.058], [5.058, 6.892, 20.244], [7.142, 0.392, 17.127], [5.082, 1.461, 20.345], [4.592, 0.74, 15.25], [8.611, 8.33, 18.689], [2.309, 9.832, 15.097], [3.991, 4.174, 14.43], [3.996, 2.832, 12.318], [10.056, 0.167, 17.41]]}, "run_times": ["melt and quench of 2 cells with the learned potential PET-MAD, 64 runs (166 atoms): 2,063 to 6,003 s each on 4 vCPUs (AMD EPYC, Intel Xeon).", "r²SCAN relaxation, 128 runs (166 atoms): 557 to 3,109 s each on 16 vCPUs (AMD EPYC, Intel Xeon).", "HSE06 single point, 4 runs (166 atoms): 847 to 1,569 s each on 16 vCPUs (AMD EPYC, Intel Xeon)."]}